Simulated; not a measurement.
{"formula": "RbNaMg2Sb2", "space_group": "P4mm", "property": "effective masses", "method": {"name": "r²SCAN+rVV10 without spin–orbit coupling or phonons, as the bare bands' conductivity masses, averaged over each edge's carriers at 300 K", "program": "The DFT code and BoltzTraP2 26.3.1", "known_error": "In our tests against HSE06 with spin–orbit coupling, r²SCAN's mean masses were 8% off for the electrons of 12 semiconductors and 13% off for the holes of nine, which were mostly too light."}, "notes": ["A carrier's mass is the harmonic mean over directions.", "The distance to the next band is the least at one k-point, among the states within 0.1 eV of the edge.", "Spin–orbit coupling on its heavy atoms can change the masses markedly.", "Spin–orbit coupling splits a degenerate valence top, and can make the holes' density-of-states mass lighter.", "The remaining notes are on the crystal's structure and ground state.", "The gap in r²SCAN+rVV10 is typically 20 to 30% too narrow, by our tests.", "With spin–orbit coupling a gap in r²SCAN+rVV10 is usually too narrow, so it needn't be nearer the real one than the gap without."], "values": {"electron_mass_mₑ": 0.22, "electron_masses_by_direction_mₑ": {"in the ab plane": 0.2, "along c": 0.3}, "electron_density_of_states_mass_mₑ": 0.22, "effective_density_of_conduction_states_at_300_K_per_cm3": 2.6e+18, "conduction_bottom_at": "Γ", "distance_to_the_next_conduction_band_eV": 0.46, "hole_mass_mₑ": 0.59, "hole_masses_by_direction_mₑ": {"in the ab plane": 0.4, "along c": 29}, "hole_density_of_states_mass_mₑ": 3.7, "effective_density_of_valence_states_at_300_K_per_cm3": 1.8e+20, "valence_top_at": "Z", "distance_to_the_next_valence_band_eV": 0.0}, "structure": {"cell": {"a": 4.737, "c": 8.341}, "sites": [["Rb", "1a", 0, 0, 0], ["Na", "1b", 0.5, 0.5, 0.3155], ["Mg", "2c", 0.5, 0, 0.6329], ["Sb", "1a", 0, 0, 0.4284], ["Sb", "1b", 0.5, 0.5, 0.83]], "relaxed_in": "r²SCAN+rVV10", "starting_structure": "a calculated one from the Open Quantum Materials Database"}, "ground_state": {"method": "r²SCAN+rVV10", "program": "dft", "energy_above_hull_meV_per_atom": 28, "magnetic_order": "none"}, "notes_on_the_results": {"notes": ["Two bands meet at the valence top, to within 5 meV."]}, "run_times": {"this_property": ["r²SCAN+rVV10 single point with band energies, 2 runs (6 atoms, 75 k-points): 8 s (bands at 1 k-point) and 17 s (bands at 40 k-points) on 4 vCPUs (Intel Xeon).", "r²SCAN+rVV10 single point with band energies, 5 runs (6 atoms, 75 k-points): from 9 s (bands at 170 k-points) to 13 s (bands at 320 k-points) on 16 vCPUs (Intel Xeon), summing to 58 s.", "BoltzTraP2, band interpolation and Boltzmann transport (6 atoms, 4 bands, 674 irreducible k-points): 12 s on 4 vCPUs (AMD EPYC).", "Together these used 18 vCPU-minutes."]}}